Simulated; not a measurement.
{"formula": "GaHfF5", "space_group": "C2/c", "property": "refractive index and optical absorption", "method": {"name": "r²SCAN by independent particles, moved to HSE06's gap, without excitons, local fields, phonons or spin–orbit coupling", "program": "dft", "known_error": "In our tests on 54 crystals with direct gaps over 1.2 eV, it missed the refractive index measured below the gap by 3% on average, while Abbe numbers were about a quarter too high, and absorption near the edge was often only half the measured."}, "notes": ["The onsets rest on HSE06's gap, which is too narrow in such halides, and leave out excitons, which lower a real edge and so take back part of that error. In our tests on five, that gap lay from 1.5 eV under the measured edge of absorption to 0.3 above it.", "Coordinates of k are in the reciprocal axes of the conventional cell.", "The remaining notes are on the crystal's structure and ground state.", "The gap of a halide in r²SCAN is typically 25 to 35% too narrow, by our tests."], "caution": "The crystal's structure or ground state is in some doubt; see the notes after the results.", "values": {"refractive_index_at_long_wavelengths": 1.6, "electronic_permittivity": 2.57, "refractive_index_at_589_nm": 1.63, "refractive_index_at_589_nm_by_polarisation": {"along b": 1.62, "along c": 1.62, "perpendicular to the bc plane": 1.65}, "birefringence_at_long_wavelengths": 0.026, "birefringence_at_589_nm": 0.027, "abbe_number": 32, "onset_of_direct_absorption_at_1_per_μm_eV": 5.27, "onset_above_band_gap_eV": 0.05, "onset_of_direct_absorption_at_10_per_μm_eV": 5.51, "direct_absorption_at_589_nm_per_μm": 0, "efficiency_of_an_ideal_solar_cell_0.5_μm_thick_by_direct_absorption_percent": 0.0}, "structure": {"cell": {"a": 8.236, "b": 7.667, "c": 7.874, "beta": 101.73}, "sites": [["Ga", "4e", 0, 0.4652, 0.25], ["Hf", "4a", 0, 0, 0], ["F", "4e", 0, 0.9165, 0.25], ["F", "8f", 0.0661, 0.2351, 0.0988], ["F", "8f", 0.235, 0.0642, 0.5301]], "relaxed_in": "r²SCAN", "starting_structure": "a calculated one from the Alexandria database"}, "ground_state": {"method": "r²SCAN", "program": "dft", "energy_above_hull_meV_per_atom": 158, "magnetic_order": "none"}, "notes_on_the_results": {"notes": ["Every transition is moved up by 0.74 eV, which makes the least direct gap 5.25 eV, as in HSE06. The band gap in HSE06 is 5.22 eV, and without phonons nothing is absorbed between the two.", "The transition across r²SCAN's least direct gap, at the zone-boundary point k = (1, 0, 0), is weak: its Kane energy 2|p|²/m is 0.97 eV, as a mean over polarisations. The first transition at that point whose mean Kane energy is 1 eV or more lies 0.18 eV higher.", "Some polarisation reaches 1 per μm at 5.25 eV, and at 5.46 eV all of them do, a spread of 0.21 eV. The first polarisation lies at 6° from c and the last nearly perpendicular to the bc plane, 87° apart.", "Up to 12 eV, the mean ε₂, smoothed, has peaks of 2.7 at 6.4 eV, 3.7 at 7.4 eV, 3.2 at 9.4 eV and 2.1 at 10.9 eV.", "The remaining notes are on the crystal's structure and ground state.", "The crystal's relaxation moved far from the starting structure."]}, "run_times": {"this_property": ["HSE06 single point with band energies (14 atoms, 30 k-points, bands at 5 k-points): 28 s on 16 vCPUs (AMD EPYC).", "r²SCAN single point with independent-particle optics, 2 runs (14 atoms, 75 k-points): 20 s (1 k-point for the optics, 40 empty bands) and 7.7 min (59 empty bands) on 4 vCPUs (AMD EPYC).", "Together these used 40 vCPU-minutes."]}}